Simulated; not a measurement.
{"formula": "ZnGaAlO4", "space_group": "Imma", "property": "electric field gradients and quadrupole couplings", "method": {"name": "r²SCAN", "program": "dft", "known_error": "In our tests on 74 crystals, 83 quadrupole couplings of various elements lay typically 10% from the measured ones, and within 25% four times in five, though small ones can be far off."}, "notes": ["The gradients are for atoms at rest. Vzz is the tensor's principal value of largest size. A coupling is the size of eQVzz/h, for the isotope's tabulated quadrupole moment Q (Stone, IAEA, INDC(NDS)-0833, 2021). A site's number counts its element's sites in the structure's order.", "The remaining notes are on the crystal's structure and ground state.", "The gap in r²SCAN is typically 20 to 30% too narrow, by our tests."], "structure": {"cell": {"a": 5.76, "b": 5.835, "c": 8.22}, "sites": [["Zn", "4e", 0, 0.25, 0.6266], ["Ga", "4a", 0, 0, 0], ["Al", "4c", 0.25, 0.25, 0.25], ["O", "8h", 0, 0.0309, 0.2414], ["O", "8i", 0.2298, 0.25, 0.0176]], "relaxed_in": "r²SCAN", "starting_structure": "a calculated one from the Alexandria database"}, "values": {"sites": {"Zn": {"Vzz_1e21_V_per_m2": 0.61, "asymmetry": 0.57, "isotope": "67Zn", "quadrupole_coupling_size_MHz": 1.8, "highest_NQR_line_MHz": 0.511}, "Ga": {"Vzz_1e21_V_per_m2": -2.74, "asymmetry": 0.53, "isotope": "69Ga", "quadrupole_coupling_size_MHz": 11.3, "highest_NQR_line_MHz": 5.91}, "Al": {"Vzz_1e21_V_per_m2": -0.65, "asymmetry": 0.62, "Vzz_axis": "at 47° to its shortest bond (to O)", "isotope": "27Al", "quadrupole_coupling_size_MHz": 2.29, "highest_NQR_line_MHz": 0.645}, "O1": {"Vzz_1e21_V_per_m2": 1.8, "asymmetry": 0.79, "isotope": "17O", "quadrupole_coupling_size_MHz": 1.11, "highest_NQR_line_MHz": 0.305}, "O2": {"Vzz_1e21_V_per_m2": -1.26, "asymmetry": 0.75, "isotope": "17O", "quadrupole_coupling_size_MHz": 0.781, "highest_NQR_line_MHz": 0.215}}}, "ground_state": {"method": "r²SCAN", "program": "dft", "energy_above_hull_meV_per_atom": 7, "magnetic_order": "none"}, "notes_on_the_results": {"notes": ["By Löwdin's projections, Al's p orbital along the axis of Vzz holds 0.42 electrons, and the two across it 0.43 each on average. These counts move charge from anions to cations, so they compare only between sites with like neighbours, and to about 0.03 electron. So small an imbalance says little about the gradient."]}, "run_times": {"this_property": ["r²SCAN single point with electric field gradients (14 atoms, 300 k-points): 6 s on 4 vCPUs (AMD EPYC).", "r²SCAN single point (14 atoms, 300 k-points): 7 s on 4 vCPUs (AMD EPYC).", "Together these used 52 vCPU-seconds."]}}